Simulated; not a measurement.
{"formula": "CaMgSi", "space_group": "Pnma", "property": "formation and cohesive energy", "units": {"formation energy": "eV per atom", "cohesive energy": "eV per atom"}, "notes": ["The measured volume is a single paper's, mostly at room temperature, and other papers' can differ from it by 1 or 2%.", "These energies are for 0 K, without zero-point motion, and without spin–orbit coupling unless their method names it.", "The starting structure is a measured one from the Crystallography Open Database, with 12 atoms in the primitive cell.", "A method without structure_from relaxed the crystal itself. Its time sums all of its runs on this crystal, with any search of magnetic orders. A method with structure_from starts from that ground state, whose runs its time leaves out, and so does one with relaxed_again_from, which then relaxes the crystal by its own method. Runs on elements and free atoms, which many crystals share, are mostly left out too. Machines differ, so like runs' times can differ severalfold. K-points are counted before symmetry."], "calculated": {"the local density approximation": [{"method": "LDA", "program": "our DFT code", "notes": ["Its PAW files were made for PBE, and in tests two programs' LDA formation energies typically differed by 0.01 eV per atom, and by 0.02 in oxides."], "values": {"formation energy": -0.5}, "volume_above_measured_percent": -6.2, "vCPU_hours": 0.21, "longest_run": "Our DFT code, LDA single point (12 atoms, 360 k-points): 29 s on 4 vCPUs (Intel Xeon)"}], "GGAs": [{"method": "AM05", "program": "VASP 6.6.1", "values": {"formation energy": -0.433}, "volume_above_measured_percent": -2.6}, {"method": "BLYP", "program": "our DFT code", "values": {"formation energy": -0.483}, "volume_above_measured_percent": 2.7, "vCPU_hours": 0.18, "longest_run": "Our DFT code, BLYP single point with band energies (12 atoms, 90 k-points, bands at 25 k-points): 22 s on 4 vCPUs (Intel Xeon)"}, {"method": "PBE", "program": "our DFT code", "values": {"formation energy": -0.444}, "volume_above_measured_percent": 0.0, "vCPU_hours": 0.26, "longest_run": "Our DFT code, PBE single point (12 atoms, 320 k-points): 30 s on 4 vCPUs (Intel Xeon)"}, {"method": "PBEsol", "program": "our DFT code", "values": {"formation energy": -0.467}, "volume_above_measured_percent": -2.7, "vCPU_hours": 0.25, "longest_run": "Our DFT code, PBEsol single point (12 atoms, 320 k-points): 30 s on 4 vCPUs (Intel Xeon)"}, {"method": "revPBE", "program": "our DFT code", "values": {"formation energy": -0.425}, "volume_above_measured_percent": 2.5, "vCPU_hours": 0.25, "longest_run": "Our DFT code, revPBE single point (12 atoms, 320 k-points): 23 s on 4 vCPUs (Intel Xeon)"}, {"method": "RPBE", "program": "our DFT code", "values": {"formation energy": -0.419}, "volume_above_measured_percent": 3.3, "vCPU_hours": 0.25, "longest_run": "Our DFT code, RPBE single point (12 atoms, 320 k-points): 31 s on 4 vCPUs (Intel Xeon)"}], "GGAs with dispersion forces": [{"method": "BEEF-vdW", "program": "VASP 6.6.1", "values": {"formation energy": -0.426}, "volume_above_measured_percent": 0.2}, {"method": "optB86b-vdW", "program": "VASP 6.6.1", "values": {"formation energy": -0.494}, "volume_above_measured_percent": -1.9}, {"method": "optB88-vdW", "program": "VASP 6.6.1", "values": {"formation energy": -0.515}, "volume_above_measured_percent": -1.5}, {"method": "PBE+D3", "program": "our DFT code", "values": {"formation energy": -0.492}, "volume_above_measured_percent": -4.4, "vCPU_hours": 0.21, "longest_run": "Our DFT code, PBE+D3 single point (12 atoms, 45 k-points, spin-polarised): 24 s on 4 vCPUs (Intel Xeon)"}, {"method": "rev-vdW-DF2", "program": "VASP 6.6.1", "values": {"formation energy": -0.483}, "volume_above_measured_percent": -1.8}, {"method": "revPBE+D3", "program": "our DFT code", "values": {"formation energy": -0.511}, "volume_above_measured_percent": -5.9, "vCPU_hours": 0.21, "longest_run": "Our DFT code, revPBE+D3 single point with band energies (12 atoms, 90 k-points, bands at 28 k-points): 17 s on 4 vCPUs (Intel Xeon)"}, {"method": "rVV10", "program": "VASP 6.6.1", "values": {"formation energy": -0.424}, "volume_above_measured_percent": -0.6}, {"method": "vdW-DF-cx", "program": "VASP 6.6.1", "values": {"formation energy": -0.49}, "volume_above_measured_percent": -2.0}, {"method": "vdW-DF2", "program": "VASP 6.6.1", "values": {"formation energy": -0.444}, "volume_above_measured_percent": 2.3}, {"method": "vdW-DF3-opt2", "program": "VASP 6.6.1", "values": {"formation energy": -0.486}, "volume_above_measured_percent": -2.4}], "meta-GGAs": [{"method": "LAK", "program": "VASP 6.6.1", "values": {"formation energy": -0.436}, "volume_above_measured_percent": -1.6}, {"method": "MS2", "program": "VASP 6.6.1", "values": {"formation energy": -0.445}, "volume_above_measured_percent": -1.5}, {"method": "OFR2", "program": "VASP 6.6.1", "notes": ["In our tests this functional took one or more elements, which it isn't run on, to energies that seem too low by over 0.1 eV per atom. A compound could do the same."], "values": {"formation energy": -0.475}, "volume_above_measured_percent": -2.5}, {"method": "revTPSS", "program": "VASP 6.6.1", "notes": ["In our tests this functional took one or more elements, which it isn't run on, to energies that seem too low by over 0.1 eV per atom. A compound could do the same."], "values": {"formation energy": -0.489}, "volume_above_measured_percent": -1.1}, {"method": "r²SCAN", "program": "our DFT code", "values": {"formation energy": -0.503, "cohesive energy": 3.32}, "volume_above_measured_percent": -0.6, "vCPU_hours": 0.13, "longest_run": "Our DFT code, r²SCAN single point with band energies (12 atoms, 90 k-points, bands at 32 k-points): 16 s on 4 vCPUs (AMD EPYC)"}, {"method": "r²SCAN", "program": "VASP 6.6.1", "values": {"formation energy": -0.505, "cohesive energy": 3.33}, "volume_above_measured_percent": -1.0}, {"method": "r²SCAN+D3", "program": "our DFT code", "values": {"formation energy": -0.527}, "volume_above_measured_percent": -2.7, "vCPU_hours": 0.23, "longest_run": "Our DFT code, r²SCAN+D3 single point (12 atoms, 45 k-points, spin-polarised): 29 s on 4 vCPUs (Intel Xeon)"}, {"method": "r²SCAN+D4", "program": "our DFT code", "values": {"formation energy": -0.494}, "volume_above_measured_percent": -1.3, "vCPU_hours": 0.18, "longest_run": "Our DFT code, r²SCAN+D4 single point (12 atoms, 45 k-points, spin-polarised): 28 s on 4 vCPUs (Intel Xeon)"}, {"method": "r²SCAN+rVV10", "program": "our DFT code", "values": {"formation energy": -0.512, "cohesive energy": 3.46}, "volume_above_measured_percent": -1.3, "vCPU_hours": 0.19, "longest_run": "Our DFT code, r²SCAN+rVV10 single point (12 atoms, 45 k-points, spin-polarised): 30 s on 4 vCPUs (Intel Xeon)"}, {"method": "SCAN", "program": "VASP 6.6.1", "values": {"formation energy": -0.488}, "volume_above_measured_percent": -1.7}], "hybrid functionals": [{"method": "B3LYP", "program": "our DFT code", "values": {"formation energy": -0.52}, "volume_above_measured_percent": 1.0, "vCPU_hours": 0.77, "longest_run": "Our DFT code, B3LYP single point with band energies (12 atoms, 54 k-points, bands at 4 k-points): 46 s on 16 vCPUs (AMD EPYC)"}, {"method": "HSE06", "program": "our DFT code", "values": {"formation energy": -0.469}, "volume_above_measured_percent": -0.5, "vCPU_hours": 0.73, "longest_run": "Our DFT code, HSE06 single point with band energies (12 atoms, 54 k-points, bands at 4 k-points): 35 s on 16 vCPUs (AMD EPYC)"}, {"method": "HSE06+D3", "program": "our DFT code", "values": {"formation energy": -0.544}, "volume_above_measured_percent": -6.1, "vCPU_hours": 1.2, "longest_run": "Our DFT code, HSE06+D3 relaxation (12 atoms, 45 k-points, 6 steps): 56 s on 16 vCPUs (Intel Xeon)"}, {"method": "HSEsol", "program": "our DFT code", "values": {"formation energy": -0.485}, "volume_above_measured_percent": -2.4, "vCPU_hours": 2.1, "longest_run": "Our DFT code, HSEsol relaxation (12 atoms, 45 k-points, 4 steps): 2.2 min on 16 vCPUs (Intel Xeon)"}, {"method": "PBE0", "program": "our DFT code", "values": {"formation energy": -0.482}, "volume_above_measured_percent": -0.7, "vCPU_hours": 1.2, "longest_run": "Our DFT code, PBE0 relaxation (12 atoms, 45 k-points, 4 steps): 64 s on 16 vCPUs (Intel Xeon)"}, {"method": "r²SCAN0", "program": "our DFT code", "values": {"formation energy": -0.512}, "volume_above_measured_percent": -0.7, "vCPU_hours": 0.72, "longest_run": "Our DFT code, r²SCAN0 single point with band energies (12 atoms, 54 k-points, bands at 2 k-points): 37 s on 16 vCPUs (Intel Xeon)"}, {"method": "r²SCANh", "program": "our DFT code", "values": {"formation energy": -0.507}, "volume_above_measured_percent": -0.6, "vCPU_hours": 0.93, "longest_run": "Our DFT code, r²SCANh single point with band energies (12 atoms, 54 k-points, bands at 2 k-points): 56 s on 16 vCPUs (AMD EPYC)"}]}}